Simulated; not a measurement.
{"formula": "Mn14FeCo", "space_group": "P4/mmm", "property": "Bader charges", "method": {"name": "r²SCAN, with Bader's analysis of the density", "program": "our DFT code", "known_error": "In our tests on over 100 crystals, our DFT code's and VASP's mean charges of an element differed by 0.01 e in the median, and by about 0.3 e at most, in perchlorates, where our DFT code's match a calculation with all the electrons."}, "notes": ["Sites are numbered by element in the order of the structure's list, and are given only where an element's atoms differ by 0.05 e or more.", "A Bader charge is not an oxidation state: in a salt it's usually smaller, and in an alloy it also counts how the atoms share the space.", "Our own script averages the atoms' charges, and gives any maximum of the density on a bond between two like atoms of a non-metal or metalloid to those atoms.", "Electrons between the atoms, as in an electride, count as an atom's unless the density has a maximum there.", "The remaining notes are on the crystal's structure and ground state.", "r²SCAN puts the magnetic metals Cr, Fe and Co too low in energy beside many of their compounds, so one that has been made can seem unstable, most of all where that element is among its competing phases.", "A non-collinear magnetic order, of which none was calculated, may be lower.", "r²SCAN can give a metal moments that are too large, or that the real one lacks, and can choose the wrong order.", "r²SCAN's large moments on Mn made several metals' volumes over 5% too large in our tests."], "caution": "The crystal's structure or ground state is in some doubt; see the notes after the results.", "values": {"mean_charges_e": {"Mn": 0.07, "Fe": -0.39, "Co": -0.62}, "charges_of_unlike_sites_e": {"Mn1": 0.06, "Mn2": 0.05, "Mn3": 0.09, "Mn4": 0.01, "Mn5": 0.09}, "mean_basin_volumes_Å3": {"Mn": 13.7, "Fe": 14.2, "Co": 14.5}}, "structure": {"cell": {"a": 5.495, "c": 7.287}, "sites": [["Mn", "1a", 0, 0, 0], ["Mn", "1c", 0.5, 0.5, 0], ["Mn", "2e", 0, 0.5, 0.5], ["Mn", "2f", 0, 0.5, 0], ["Mn", "8r", 0.2505, 0.2505, 0.259], ["Fe", "1b", 0, 0, 0.5], ["Co", "1d", 0.5, 0.5, 0.5]], "relaxed_in": "r²SCAN", "starting_structure": "a calculated one from the Alexandria database"}, "ground_state": {"method": "r²SCAN", "program": "our DFT code", "energy_above_hull_meV_per_atom": 59, "magnetic_order": "ferrimagnetic"}, "notes_on_the_results": {"notes": ["The remaining notes are on the crystal's structure and ground state.", "The crystal's relaxation began in space group Cmmm with 16 atoms in the primitive cell, and ended within 0.03 Å of the higher symmetry of space group P4/mmm.", "Another structure of this formula, one from Alexandria in space group Cmmm, lies 17 meV per atom below the crystal."]}, "run_times": {"this_property": ["Our DFT code, r²SCAN single point with Bader charges (16 atoms, 980 k-points, spin-polarised): 2.5 min on 16 vCPUs (AMD EPYC)."]}}